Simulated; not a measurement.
{"formula": "Na3ScAl2Se6", "space_group": "C2/m", "property": "spin–orbit splittings at the band edges", "method": {"name": "r²SCAN with spin–orbit coupling", "program": "dft", "known_error": "In our tests on 11 semiconductors with no atom heavier than tellurium, r²SCAN's split-off energies were typically 5% under the measured ones (in Carrier and Wei, arXiv:cond-mat/0403409), while its gaps are usually too narrow, and its spin splittings have had only one test against measurement (Sakano et al., arXiv:1205.3005)."}, "notes": ["The bands, and so the gap, were made self-consistent with spin–orbit coupling, with no atom moved.", "The crystal has an inversion, which with time reversal keeps every level twofold, so no band's spins are split.", "Coordinates of k are in the reciprocal axes of the conventional cell.", "The remaining notes are on the crystal's structure and ground state.", "The gap in r²SCAN is typically 20 to 30% too narrow, by our tests."], "caution": "Some of these results are doubtful; see the notes after them.", "structure": {"cell": {"a": 6.614, "b": 11.459, "c": 7.222, "beta": 107.82}, "sites": [["Na", "2a", 0, 0, 0], ["Na", "4g", 0, 0.337, 0], ["Sc", "2d", 0, 0.5, 0.5], ["Al", "4h", 0, 0.1673, 0.5], ["Se", "4i", 0.2218, 0, 0.7089], ["Se", "8j", 0.244, 0.3261, 0.7093]], "relaxed_in": "r²SCAN", "starting_structure": "a calculated one from the Alexandria database"}, "values": {"r²SCAN_gap_without_the_coupling_eV": 1.98, "r²SCAN_gap_with_the_coupling_eV": 1.85, "valence_top_at": "Γ", "conduction_bottom_at": "zone-boundary point k = (0.5, 0.5, −0.5)", "valence_spin_splitting_meV": 0, "valence_spin_splitting_coefficient_α_eV_Å": 0, "conduction_spin_splitting_meV": 0, "conduction_spin_splitting_coefficient_α_eV_Å": 0}, "ground_state": {"method": "r²SCAN", "program": "dft", "energy_above_hull_meV_per_atom": 56, "magnetic_order": "none"}, "notes_on_the_results": {"notes": ["Without the coupling, the valence edge at Γ has three levels within 371 meV. With it, the second pair of levels there lies 171 meV lower than the first, and the third 606 meV lower. The closest fit to one threefold level has a split-off energy of 395 meV. That doesn't count as a value, since levels so far apart may be unrelated, and fit by chance.", "Without the coupling, the conduction edge isn't a threefold level that lies clear of the other bands, so it gets no split-off energy."]}, "run_times": {"this_property": ["r²SCAN+SOC single point with band energies (12 atoms, 36 k-points, with a search for the band edges over many further k-points): 10 s on 16 vCPUs (Intel Xeon)."]}}